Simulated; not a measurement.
{"formula": "ZnCr3(SO4)6", "space_group": "R3", "property": "relaxed structure and formation energy", "method": {"name": "r²SCAN+U (U = 1 eV on Cr)", "program": "dft", "known_error": "On oxides and halides with a U in our tests, it missed measured formation enthalpies by 0.03 eV per atom and volumes by 1% on average. Its competing phases and elements may have used any of our builds. Put on one zero, their energies agreed within 0.13 meV per atom in nine of ten, but about one magnetic run in fifty ended in another state."}, "notes": ["A learned potential took the relaxation's first steps, and DFT finished it. No distortion of lower symmetry was looked for, except any that an order of spins or orbitals brings, so the crystal may be unstable against one.", "The hull is built from a list of measured and predicted phases of these elements, in the same method. Most of those were relaxed by a learned potential and then loosely by DFT, which in a few left the potential's cell as it was.", "The energies of the metals with a U, and of O₂, F₂ and Cl₂, each have a shift that is fitted to measured formation enthalpies.", "The states at the Fermi level are averaged over about 0.1 eV.", "A label such as Cr1 counts that element's sites, in the structure's order.", "The formation energy is relative to hcp Zn, Cr's fitted energy, orthorhombic S₈ and O₂'s fitted energy.", "Our list of phases has no other structure of this formula, so none was compared.", "The relaxed crystal is itself among the listed phases, one from the Materials Project.", "r²SCAN+U can choose the wrong magnetic order, or give one to a crystal that really has none."], "caution": "Some of these results are doubtful; see the notes after them.", "values": {"formation_energy_eV_per_atom": -1.701, "energy_above_hull_meV_per_atom": 18, "band_gap_eV": 0.0, "states_at_fermi_level_per_eV_per_atom": 0.2, "unenhanced_sommerfeld_coefficient_mJ_per_K2_per_mol_of_atoms": 0.47, "density_g_per_cm3": 3.12, "volume_Å3_per_atom": 12.48, "magnetic_order": "ferromagnetic", "kind_of_order_is_decided_in_this_method": true, "net_moment_μB_per_formula_unit": 8.0, "dimensions_of_bonding": 3, "is_polar": true, "nearest_neighbours_Å": {"S–O": 1.45, "Cr–O": 1.93, "Zn–O": 2.05}, "neighbours": {"Zn": "6 O (3 at 2.05 and 3 at 2.07 Å) [ZnO₆ octahedron]", "Cr1": "6 O at 1.97 Å [CrO₆ octahedron, angles 84 to 99°]", "Cr2 and Cr3": "6 O at 1.93 to 1.96 Å [CrO₆ octahedron, angles 85 to 93°]", "S1 and S2": "4 O at 1.45 to 1.50 Å", "O1, O2, O4, O5, O6 and O8": "1 S at 1.47 to 1.50 Å and 1 Cr at 1.93 to 1.97 Å (S–O–Cr 135 to 153°)", "O3 and O7": "1 S at 1.45 Å and 1 Zn at 2.05 to 2.07 Å (S–O–Zn 136 to 140°)"}, "lowest_mixture_of_other_formulas": [{"formula": "Cr2(SO4)3", "space_group": "R-3", "share_of_atoms": 0.75, "formation_energy_eV_per_atom": -1.794}, {"formula": "ZnS2O7", "space_group": "P-1", "share_of_atoms": 0.147, "formation_energy_eV_per_atom": -1.542, "structure_is_by_analogy": true}, {"formula": "ZnSO4", "space_group": "Pnma", "share_of_atoms": 0.088, "formation_energy_eV_per_atom": -1.664, "structure_is_from": "the Materials Project"}, {"formula": "O2", "share_of_atoms": 0.015}], "energy_above_that_mixture_meV_per_atom": 18}, "structure": {"cell": {"a": 8.155, "c": 22.097}, "sites": [["Zn", "3a", 0, 0, -0.0019], ["Cr", "3a", 0, 0, 0.2072], ["Cr", "3a", 0, 0, 0.4946], ["Cr", "3a", 0, 0, 0.7007], ["S", "9b", 0.0009, 0.7098, 0.1006], ["S", "9b", 0.0529, 0.3779, 0.2681], ["O", "9b", 0.047, 0.8315, 0.4438], ["O", "9b", 0.0854, 0.8602, 0.7505], ["O", "9b", 0.0869, 0.8526, 0.0536], ["O", "9b", 0.1421, 0.6874, 0.825], ["O", "9b", 0.1478, 0.4611, 0.2101], ["O", "9b", 0.1619, 0.4669, 0.9302], ["O", "9b", 0.1853, 0.4255, 0.6138], ["O", "9b", 0.1992, 0.4441, 0.317]], "relaxed_in": "r²SCAN+U (U = 1 eV on Cr)", "before_relaxation": {"source": "a calculated one from the Materials Project", "space_group": "R3", "cell": {"a": 8.317, "c": 22.409}, "sites": [["Zn", "3a", 0, 0, 0], ["Cr", "3a", 0, 0, 0.2066], ["Cr", "3a", 0, 0, 0.4957], ["Cr", "3a", 0, 0, 0.7007], ["S", "9b", 0.004, 0.7112, 0.101], ["S", "9b", 0.049, 0.378, 0.2681], ["O", "9b", 0.0387, 0.8305, 0.4422], ["O", "9b", 0.0798, 0.8532, 0.7531], ["O", "9b", 0.0861, 0.8515, 0.0536], ["O", "9b", 0.1344, 0.6761, 0.8253], ["O", "9b", 0.1357, 0.4664, 0.2103], ["O", "9b", 0.1583, 0.4637, 0.9287], ["O", "9b", 0.1854, 0.4305, 0.6146], ["O", "9b", 0.1925, 0.4414, 0.3163]]}}, "notes_on_the_results": {"notes": ["Through its 6 O, Zn shares corners with 6 S. Through its 6 O, each Cr shares corners with 6 S. Through its 4 O, each S shares corners with 1 Zn and 3 Cr.", "Occupations of the d shells' natural orbitals, out of 1 for each spin, with U = 1 eV on Cr: Cr1, majority 0.96 × 3, 0.28 × 2 and minority 0.22 × 2, 0.09 × 2, 0.08; Cr2, majority 0.96 × 2, 0.86, 0.29 × 2 and minority 0.23 × 2, 0.10 × 3; Cr3, majority 0.97 × 2, 0.73, 0.32 × 2 and minority 0.25 × 2, 0.12, 0.10 × 2.", "The electrons with a U may settle in several states, and this is the lowest that a search found in this cell.", "Any gap is under 0.05 eV. Its Fermi level lies about 0.1 eV below a gap of about 2.7 eV, with 1 hole between them for every 34 atoms. A functional without exact exchange, or a high symmetry, can spread out a carrier that the real crystal traps.", "The crystal comes out as a metal with its U, which suits insulators: a U favours moments, and an order of charges or orbitals that would open a gap can be missed."]}, "run_times": {"relaxation_and_ground_state": ["The learned potential PET-OMat, first guess at the structure, which DFT may not use (34 atoms): 10 s on 4 vCPUs (Intel Xeon).", "r²SCAN+U single point, 24 runs (spin-polarised): from 12 s (34 atoms, 25 k-points) to 2.2 min (68 atoms, 32 k-points, light settings) on 16 vCPUs, summing to 21 min.", "r²SCAN+U single point, 2 runs (34 atoms, 16 k-points, spin-polarised, light settings): 19 to 26 s each on 4 vCPUs (AMD EPYC).", "r²SCAN+U search for the lowest filling of the orbitals, 2 runs (34 atoms, 9 k-points, spin-polarised, light settings): 25 to 80 s each on 4 vCPUs (AMD EPYC).", "r²SCAN+U relaxation, 3 runs (34 atoms, spin-polarised): from 1.7 min (98 k-points, 10 steps) to 4.1 min (120 k-points, 8 steps) on 16 vCPUs (AMD EPYC), summing to 8.8 min.", "r²SCAN+U single point (34 atoms, 4×4×4 k-mesh, light settings): 22 s on 16 vCPUs (AMD EPYC).", "r²SCAN+U single point with band energies, 2 runs (34 atoms, 6×6×6 k-mesh, spin-polarised): 74 s (bands at 17 k-points) and 2.0 min (bands at 92 k-points) on 16 vCPUs (AMD EPYC).", "Together these used 9.0 vCPU-hours."]}}